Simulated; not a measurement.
{"formula": "Mg2Ge", "space_group": "Fm-3m", "property": "an insulator's onset of absorption, refractive index and limiting solar efficiency", "method": {"name": "an absorption spectrum, starting from the crystal as relaxed in r²SCAN", "program": "dft", "settings": {"gap": "G0W0", "wavelength": 589, "thickness": 500}, "run_in": "r²SCAN", "by_quantity": ["optical gap: r²SCAN with independent particles and G₀W₀'s gap, where absorption reaches 1 per μm; by direct transitions alone, 1.24 eV above the indirect gap", "band gap: G₀W₀ from r²SCAN", "birefringence: r²SCAN with independent particles and G₀W₀'s gap, at long wavelengths; in size", "electronic permittivity: r²SCAN with independent particles and G₀W₀'s gap", "refractive index: r²SCAN with independent particles and G₀W₀'s gap, at long wavelengths"], "in_general": "Direct transitions are summed as independent particles, usually on r²SCAN's bands, and all are moved by one shift, to the chosen method's least direct gap. Excitons, local fields, phonons and spin–orbit coupling are left out. Abbe numbers are typically a quarter too high, and absorption near the edge is often only half the measured. The DFT code gives the shifted dielectric function and the gap's transitions, from few k-points, since it interpolates by k·p theory. Our own scripts work out the absorption, indices, Kane energy and a film's limiting efficiency under NREL's ASTM G173 spectrum.", "caveats": ["A shift to G₀W₀'s gap, with no excitons to draw the absorption back down, tends to make the index and its dispersion too low, most where the gap is wide."]}, "notes": ["A shift to G₀W₀'s gap, with no excitons to draw the absorption back down, tends to make the index and its dispersion too low, most where the gap is wide. Our tests of the index and the Abbe number were with HSE06's gap."], "structure": {"cell": {"a": 6.367}, "sites": [["Mg", "8c", 0.25, 0.25, 0.25], ["Ge", "4a", 0, 0, 0]], "relaxed_in": "r²SCAN", "starting_structure": "a measured one from the Crystallography Open Database"}, "values": {"photon_energy_at_which_absorption_reaches_1_per_μm_in_eV": "2.0 (by direct transitions alone, 1.24 eV above the indirect gap)", "height_of_the_onset_of_absorption_above_the_band_gap_in_eV": 1.24, "Kane_energy_of_the_transition_across_the_least_direct_gap_in_eV": 14.91, "spread_of_the_onset_of_absorption_between_polarisations_in_eV": 0, "absorption_coefficient_at_589_nm_in_per_μm": 1.63, "limiting_solar_efficiency_of_a_film_500_nm_thick_in_%": 5.8, "refractive_index_at_589_nm": 4.46, "refractive_index_at_589_nm_if_that_lies_below_the_direct_gap": null, "long-wave_refractive_index_by_independent_particles": 3.54, "electronic_permittivity_by_independent_particles": 12.55, "birefringence_at_589_nm": 0, "birefringence_at_589_nm_if_that_lies_below_the_direct_gap": null, "long-wave_birefringence_by_independent_particles": 0, "Abbe_number": null, "band_gap_by_G₀W₀_to_which_the_spectrum_is_moved_in_eV": 0.76}, "notes_on_the_results": {"notes": ["Optical spectrum by independent particles, in the DFT code with r²SCAN, without excitons, local fields, phonons or spin–orbit coupling. Every transition is moved up by 0.26 eV, which makes the least direct gap the same as in G₀W₀ from r²SCAN, 1.92 eV. The band gap in G₀W₀ from r²SCAN is 0.76 eV, and without phonons nothing is absorbed between the two.", "The transition across r²SCAN's least direct gap, at Γ, is allowed: its Kane energy 2|p|²/m is 14.91 eV, as a mean over polarisations. That is summed over the 3 transitions within about 0.03 eV of the lowest.", "Averaged over polarisations, absorption reaches 1 per μm (10⁴ cm⁻¹) at 2.00 eV, which is 1.24 eV above the band gap of 0.76 eV, and 10 per μm at 2.57 eV. At 589 nm (2.10 eV) it is 1.6 per μm.", "Up to 9 eV, the mean ε₂ has a peak of 54 at 3.4 eV.", "With the ions held, the mean permittivity is 12.55 in the static limit, for a long-wave index of 3.54. At 589 nm the refractive index is 4.46. That photon's energy lies above the direct gap, so the index there is the real part of a complex one, and can change fast with the wavelength. The index rises by 1.4584 from 656 to 486 nm, for an Abbe number of 2.4, which doesn't count, since the crystal absorbs at or near those wavelengths.", "Sunlight (AM1.5G) offers 57.2 mA/cm² above the band gap of 0.76 eV, of which a film 500 nm thick on a mirror, with no reflection at its front, absorbs 14.3 by direct transitions. With only the radiative loss of a perfect absorber with that gap, the film's efficiency would be 5.8%."]}, "run_times": {"this_calculation": ["G₀W₀@r²SCAN quasiparticle energies with their ground state, 6 runs (3 atoms): from 2 s (2×2×2 k-mesh, 164 bands, 100 eV screening cutoff) to 9.2 min (2×2×2 k-mesh, 2,171 bands, 600 eV screening cutoff) on 4 vCPUs (Intel Xeon), summing to 14 min.", "r²SCAN single point with band energies (3 atoms, 7×7×7 k-mesh, bands at 13 k-points): 4 s on 4 vCPUs (Intel Xeon).", "r²SCAN single point with independent-particle optics, 2 runs (3 atoms, 8×8×8 k-mesh): 3 s (1 k-point for the optics, 6 empty bands) and 20 s (14 empty bands) on 4 vCPUs (Intel Xeon).", "Together these used 57 vCPU-minutes."]}}